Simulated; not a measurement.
{"formula": "HfP", "space_group": "P6_3/mmc", "property": "surface energy and work function", "of": {"face": "(1 0 -1 1)", "terminations": ["Hf, with P at 1.38 Å beneath it as cut", "P, with Hf at 0.61 Å and P at 1.28 Å beneath it as cut"]}, "method": {"name": "r²SCAN on a slab", "program": "dft", "known_error": "In our r²SCAN tests, work functions were 0.2 eV too low on average and up to 0.7 (37 faces of 16 crystals), and five elements' mean surface energies within 21% of measurement; compounds' are untested."}, "notes": ["The surface stress is rough: in our test on one face of a metal, it went from 0.8 to 1.9 N/m with the mesh and the thickness.", "The cut isn't flat, but goes round some atoms.", "The cut breaks 27.8 Hf–Hf (3.30 to 3.67 Å) and 19.3 Hf–P (2.56 to 2.68 Å) bonds per nm², for the two new faces together.", "The slab's two sides differ, so its energy and stress are their means, and any pair of numbers is in the order of the terminations.", "The slab is bare and stoichiometric. A learned potential (PET-OMat) chose its cut and starting positions, from which r²SCAN relaxed it, with its middle held. A reconstruction may have been missed, and no other thickness was tried.", "The values leave out spin–orbit coupling."], "structure": {"cell": {"a": 3.665, "c": 12.348}, "sites": [["Hf", "4f", "1/3", "2/3", 0.6163], ["P", "2a", 0, 0, 0], ["P", "2c", "1/3", "2/3", 0.25]], "relaxed_in": "r²SCAN", "starting_structure": "a calculated one from the Materials Project", "slab": {"atoms": 32, "thickness_A": 12.3, "surface_cell": {"a": 3.67, "b": 12.88, "gamma": 81.8}}}, "values": {"mean_surface_energy_J_per_m2": 1.66, "work_function_eV": [3.41, 4.04], "mean_tensile_surface_stress_averaged_over_directions_N_per_m": 1.0, "outer_atoms_move_out_from_slab_middle_A": [{"Hf": -0.47}, {"P": -0.12}]}, "ground_state": {"method": "r²SCAN", "program": "dft", "energy_above_hull_meV_per_atom": 0, "magnetic_order": "none"}, "notes_on_the_results": {"notes": ["Another cut of this face gives 1.67 J/m²."]}, "run_times": {"this_property": ["The learned potential PET-OMat, first guess at the structure, which DFT may not use (8 atoms): 8 s on 4 vCPUs (AMD EPYC).", "The learned potential PET-OMat, screening and relaxations of candidate slabs, 3 runs (at most 112 atoms): from 19 s (1 face) to 2.5 min (13 faces) on 16 vCPUs, summing to 3.5 min.", "r²SCAN relaxation in a fixed cell, 4 runs (cell with vacuum): from 33 s (16 atoms, 60 k-points, 5 steps) to 2.7 min (32 atoms, 30 k-points, 7 steps) on 16 vCPUs (AMD EPYC), summing to 6.3 min.", "r²SCAN single point, 6 runs: from 29 s (16 atoms, 810 k-points) to 2.5 min (64 atoms, 40 k-points, cell with vacuum) on 16 vCPUs (AMD EPYC), summing to 7.6 min.", "r²SCAN single point, 2 runs (8 atoms): 75 s (1,575 k-points) and 2.2 min (1,650 k-points) on 4 vCPUs (AMD EPYC).", "Together these used 4.9 vCPU-hours.", "These runs were for 4 cuts of its faces together."]}}